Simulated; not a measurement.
{"formula": "KPb2P5O15", "space_group": "Pc", "property": "refractive index and optical absorption", "method": {"name": "r²SCAN by independent particles, moved to HSE06's gap, without excitons, local fields, phonons or spin–orbit coupling", "program": "dft", "known_error": "In our tests on 54 crystals with direct gaps over 1.2 eV, it missed the refractive index measured below the gap by 3% on average, while Abbe numbers were about a quarter too high, and absorption near the edge was often only half the measured."}, "notes": ["If p, d or f levels of Pb form a band edge, spin–orbit coupling mixes them, which can brighten a weak or forbidden transition, though not one that parity forbids, and can shrink the spread between polarisations.", "The onsets share the error of HSE06's gap. In our tests on 56 compounds of Tl, Pb or Bi, HSE06 without spin–orbit coupling missed the measured gap by 0.5 eV on average, and was usually too wide.", "The remaining notes are on the crystal's structure and ground state.", "The gap in r²SCAN is typically 20 to 30% too narrow, by our tests.", "With spin–orbit coupling a gap in r²SCAN is usually too narrow, so it needn't be nearer the real one than the gap without."], "caution": "Some of these results are doubtful; see the notes after them.", "structure": {"cell": {"a": 8.519, "b": 7.152, "c": 13.515, "beta": 128.43}, "sites": [["K", "2a", 0.0022, 0.1399, 0.0012], ["Pb", "2a", 0.1754, 0.329, 0.361], ["Pb", "2a", 0.5906, 0.3543, 0.281], ["P", "2a", 0.0934, 0.406, 0.5957], ["P", "2a", 0.3872, 0.1459, 0.9818], ["P", "2a", 0.4222, 0.1563, 0.7801], ["P", "2a", 0.7578, 0.3585, 0.6105], ["P", "2a", 0.8073, 0.0363, 0.189], ["O", "2a", 0.1965, 0.4365, 0.1887], ["O", "2a", 0.2428, 0.2344, 0.6396], ["O", "2a", 0.2693, 0.0217, 0.4654], ["O", "2a", 0.3279, 0.214, 0.8501], ["O", "2a", 0.3745, 0.31, 0.0454], ["O", "2a", 0.4227, 0.0506, 0.2692], ["O", "2a", 0.5637, 0.3464, 0.4803], ["O", "2a", 0.6045, 0.27, 0.8331], ["O", "2a", 0.6149, 0.0889, 0.0503], ["O", "2a", 0.7857, 0.1843, 0.695], ["O", "2a", 0.8016, 0.1138, 0.2895], ["O", "2a", 0.8111, 0.4721, 0.1893], ["O", "2a", 0.9301, 0.3077, 0.5997], ["O", "2a", 0.9828, 0.0863, 0.1949], ["O", "2a", 0.9981, 0.4475, 0.461]], "relaxed_in": "r²SCAN", "starting_structure": "a measured one from the Crystallography Open Database"}, "values": {"refractive_index_at_long_wavelengths": 1.71, "electronic_permittivity": 2.92, "refractive_index_at_589_nm": 1.73, "refractive_index_at_589_nm_by_polarisation": {"along a": 1.72, "along b": 1.73, "perpendicular to the ab plane": 1.73}, "birefringence_at_long_wavelengths": 0.012, "birefringence_at_589_nm": 0.013, "abbe_number": 49, "onset_of_direct_absorption_at_1_per_μm_eV": 6.02, "onset_above_band_gap_eV": 0.24, "onset_of_direct_absorption_at_10_per_μm_eV": 6.37, "direct_absorption_at_589_nm_per_μm": 0, "efficiency_of_an_ideal_solar_cell_0.5_μm_thick_by_direct_absorption_percent": 0.0}, "ground_state": {"method": "r²SCAN", "program": "dft", "energy_above_hull_meV_per_atom": 10, "magnetic_order": "none"}, "notes_on_the_results": {"notes": ["Every transition is moved up by 0.89 eV, which makes the least direct gap 5.78 eV, as in HSE06. That is also its band gap.", "The transition across r²SCAN's least direct gap, at Γ, is forbidden or nearly so: its Kane energy 2|p|²/m is under 0.01 eV. The first transition at that point whose mean Kane energy is 1 eV or more lies 0.37 eV higher.", "Some polarisation reaches 1 per μm at 5.95 eV, and at 6.29 eV all of them do, a spread of 0.34 eV. The first polarisation lies perpendicular to the ab plane and the last at 4° from a, 84° apart.", "Up to 13 eV, the mean ε₂, smoothed by 0.1 eV, has peaks of 2.9 at 7.9 eV and 2.8 at 11.6 eV.", "Spin–orbit coupling, which is left out, narrows the least direct gap by 0.48 eV, and may move the onsets by as much.", "The remaining notes are on the crystal's structure and ground state.", "The ground state's band edges weren't searched for again with spin–orbit coupling, so its gap with that may be too wide."]}, "run_times": {"this_property": ["HSE06 single point with band energies (46 atoms, 12 k-points, bands at 6 k-points): 57 s on 16 vCPUs (AMD EPYC).", "r²SCAN single point with independent-particle optics (46 atoms, 24 k-points, 12-point k-mesh for the optics, 290 bands, k·p interpolation between the k-points): 62 s on 16 vCPUs (AMD EPYC).", "r²SCAN single point with independent-particle optics (46 atoms, 24 k-points, 1 k-point for the optics, 87 empty bands): 40 s on 16 vCPUs (AMD EPYC).", "Together these used 42 vCPU-minutes."]}}